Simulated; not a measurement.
{"formula": "Ni2P", "space_group": "P-62m", "property": "dilute substitutional solute", "of": {"solute": "Cu"}, "method": {"name": "r²SCAN supercell, relaxed in a fixed cell and corrected for its strain", "program": "dft", "known_error": "In pure non-magnetic metals, plain r²SCAN missed 22 measured heats of solution by 0.13 eV on average and up to 0.5, 32 changes of volume by 0.6 Å³ and up to 3.8, with transition metals' the worst, and 18 bindings with a vacancy by 0.07 eV and up to 0.2, and all three heats at saturation were 0.3 to 0.7 eV too high; no compound was checked."}, "notes": ["One atom of Cu took the place of one of P or Ni in a supercell of 81 atoms that repeats every 10.1 Å, and the atoms were relaxed in the fixed cell. Each of four unlike sites was calculated.", "An element's sites are numbered in the order in which the structure lists them.", "The remaining notes are on the crystal's structure and ground state.", "A real form can lie above another if it is made at high pressure or temperature. DFT can also misrank two forms, as r²SCAN puts rutile above anatase, and hcp Co above bcc."], "values": {"replaces": "P", "site": ["P", "2d", "1/3", "2/3", 0.5], "heat_of_solution_from_its_element_eV": 0.29, "chemical_potential_of_the_replaced_atom_for_that_heat_from_its_element_eV": -0.6, "heat_of_solution_at_saturation_eV": 0.29, "change_of_volume_Å3_per_solute_atom": 0.2}, "structure": {"cell": {"a": 5.809, "c": 3.353}, "sites": [["Ni", "3f", 0.4009, 0, 0], ["Ni", "3g", 0.7412, 0, 0.5], ["P", "1a", 0, 0, 0], ["P", "2d", "1/3", "2/3", 0.5]], "relaxed_in": "r²SCAN", "starting_structure": "a measured one from the Crystallography Open Database"}, "ground_state": {"method": "r²SCAN", "program": "dft", "energy_above_hull_meV_per_atom": 33, "magnetic_order": "none"}, "notes_on_the_results": {"notes": ["Its heat of solution on P2 is 0.29 eV, counted from fcc Cu (space group Fm-3m). That is for the growth of the host that favours the solute most, with a chemical potential, counted from the element at 0 K, of −0.60 eV for P, in equilibrium with solid Ni₁₁P₈ (structure by analogy) and solid Ni₁₂P₅ from the Materials Project. The heat would be 0.36 eV on Ni1, 0.78 eV on P1 and 0.83 eV on Ni2, in the growth that favours each. None of the compounds of Cu that were calculated would form first in that growth, so the heat at saturation is the same. The higher the heat at saturation, the less dissolves.", "With the Cu on P2, relaxing moves the nearest atoms: 9 Ni by 0.12 Å outwards on average. The Cu stays on the site, and as nearest neighbours has 9 Ni at 2.34 to 2.54 Å. By the cell's stress and the host's bulk modulus, each atom of Cu would hardly change the crystal's volume, by 0.2 Å³. The Cu has next to no moment.", "On Ni1 the Cu would change the volume by +2.4 Å³, and has 5 P at 2.42 to 2.49 Å and 6 Ni at 2.57 to 2.65 Å. On P1 it would change the volume by +0.9 Å³, and has 9 Ni at 2.37 to 2.44 Å. On Ni2 it would change the volume by +2.7 Å³, and has 4 P at 2.25 to 2.32 Å and 8 Ni at 2.58 to 2.63 Å.", "No site between the atoms was calculated. Each cell was relaxed again after the Cu had been pushed 0.3 Å off its place, so that no symmetry could hold it. That gained no more than 0.02 eV. A lower form may still have been missed. Zero-point motion and the entropy of vibrations are left out.", "The remaining notes are on the crystal's structure and ground state.", "The crystal lies 33 meV per atom above another structure of this formula, one from Alexandria in space group Fm-3m."]}, "run_times": {"this_property": ["Choice of a supercell: 2 s on 16 vCPUs (AMD EPYC).", "r²SCAN single point, 3 runs (9 atoms, 1,944 k-points): 27 to 33 s each on 4 vCPUs (AMD EPYC), summing to 88 s.", "r²SCAN single point, 8 runs (81 atoms): from 80 s (3×3×3 k-mesh, spin-polarised) to 4.8 min (6×6×6 k-mesh) on 16 vCPUs, summing to 21 min.", "r²SCAN relaxation in a fixed cell, 12 runs (81 atoms, 3×3×3 k-mesh): from 41 s to 2.4 min (both of those: 5 steps) on 16 vCPUs, summing to 19 min.", "Together these used 11 vCPU-hours.", "Its runs, timed or not, include those on the perfect crystal, but not any shared ones behind its elements' energies and its competing phases."]}}